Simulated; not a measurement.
{"formula": "La2Sc4Sn3O2", "space_group": "I4/mmm", "property": "orbital make-up of the electronic states", "method": {"name": "r²SCAN, with Löwdin's projections of the states", "program": "our DFT code", "known_error": "In our tests on 61 crystals, our DFT code and VASP agreed within 0.05 eV on a centre and 1 point on a share nine times in ten, but another choice of orbitals often changes a share by 10 to 60% of itself, and typically moves a centre by 0.1 eV, or by 0.3 for an early metal's d and 0.7 for a metal's p."}, "notes": ["Our DFT code projects the states on free atoms' orbitals, made orthogonal by Löwdin's method, and our own script averages over energy, so counts and shares are approximate.", "A shell's centre is the mean energy of the middle 80% of its filled states, over all its element's atoms, and its marks are the means around their 10% and 90% points. Its count includes its share of the bonds, so a formally empty shell has one too.", "What a shell has below the lowest energy that is counted, as in the 2s bands of N, O and F, is left out, so its count can be short.", "Energies are from the Fermi level, and states are counted down to −12 eV, or −17 for Sn 5s. A shell may have gaps between its marks, so its centre is a mean and needn't be a level. Weight in a distant band can pull a mark far out, and the centre too.", "Densities of states are of both spins, and are converged to about 5%, except beside narrow peaks and in dips. Those at the Fermi level are averaged over about 0.1 eV, so beside a steep edge they take in its tail.", "The rest of the states lies in shells that aren't named, such as most elements' outer s, or in no orbital, as between the atoms. Most metals' empty p shells aren't projected on, so their neighbours' counts and shares take in part of that weight.", "The d shells of La and Sc are wide enough to take in part of the neighbours' states, so their weight in the filled states and at the Fermi level can be too high.", "The f shell of La is empty in the free atom, so its count is mixed in from other states, and its weight in the filled states and at the Fermi level depends much on the projection.", "These states are calculated without spin–orbit coupling, which would split Sn 5p.", "The remaining notes are on the crystal's structure and ground state.", "r²SCAN can give a metal moments that are too large, or that the real one lacks, and can choose the wrong order."], "structure": {"cell": {"a": 4.447, "c": 25.079}, "sites": [["La", "4e", 0, 0, 0.3051], ["Sc", "8g", 0, 0.5, 0.0791], ["Sn", "2a", 0, 0, 0], ["Sn", "4e", 0, 0, 0.1646], ["O", "4e", 0, 0, 0.4134]], "relaxed_in": "r²SCAN", "starting_structure": "a calculated one from the Alexandria database"}, "values": {"filled_shells": {"La 5d": {"electrons_per_atom": 2.1, "centre_eV": -2.05, "lower_mark_eV": -6.5, "upper_mark_eV": -0.3}, "La 4f": {"electrons_per_atom": 0.1, "centre_eV": -1.63, "lower_mark_eV": -5.1, "upper_mark_eV": -0.2}, "Sc 3d": {"electrons_per_atom": 1.6, "centre_eV": -2.64, "lower_mark_eV": -6.4, "upper_mark_eV": -0.4}, "Sn 5s": {"electrons_per_atom": 1.4, "centre_eV": -7.59, "lower_mark_eV": -8.3, "upper_mark_eV": -5.9}, "Sn 5p": {"electrons_per_atom": 3.2, "centre_eV": -2.04, "lower_mark_eV": -3.5, "upper_mark_eV": -1.2}, "O 2p": {"electrons_per_atom": 5.0, "centre_eV": -5.49, "lower_mark_eV": -6.2, "upper_mark_eV": -4.7}}, "states_at_the_fermi_level_per_eV_per_atom": 0.33, "mean_states_per_eV_per_atom_in_ranges_from_the_fermi_level": {"−1.5 to 0 eV": 0.38, "−0.3 to 0 eV": 0.37, "0 to 0.3 eV": 0.45, "0 to 1.5 eV": 0.83}, "shares_at_the_fermi_level_percent": {"Sc 3d": 60, "La 5d": 21, "Sn 5p": 9, "La 4f": 4, "O 2p": 1, "the rest": 5}, "states_at_the_fermi_level_per_eV_per_atom_of_its_element": {"La 5d": 0.39, "La 4f": 0.065, "Sc 3d": 0.55, "Sn 5s": 0.004, "Sn 5p": 0.1, "O 2p": 0.026}}, "ground_state": {"method": "r²SCAN", "program": "our DFT code", "energy_above_hull_meV_per_atom": 56, "magnetic_order": "ferromagnetic", "kind_of_order_is_decided_in_this_method": false}, "notes_on_the_results": {"notes": ["Within 1.5 eV of the Fermi level the density of states, per eV and atom and averaged over about 0.1 eV, is highest (1.34) at the upper end of that range. Within 1.5 eV of the Fermi level it is lowest (0.13) at −0.65 eV."]}, "run_times": {"this_property": ["Our DFT code, r²SCAN single point with density of states (11 atoms, 8×8×8 k-mesh, 15×15×15 k-mesh for the density of states, spin-polarised): 67 s on 16 vCPUs (AMD EPYC)."]}}